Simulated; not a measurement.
{"formula": "BaSb3", "space_group": "C2/m", "property": "orbital make-up of the electronic states", "method": {"name": "r²SCAN+rVV10, with Löwdin's projections of the states", "program": "our DFT code", "known_error": "In our tests on 61 crystals, our DFT code and VASP agreed within 0.05 eV on a centre and 1 point on a share nine times in ten, but another choice of orbitals often changes a share by 10 to 60% of itself, and typically moves a centre by 0.1 eV, or by 0.3 for an early metal's d and 0.7 for a metal's p."}, "notes": ["Our DFT code projects the states on free atoms' orbitals, made orthogonal by Löwdin's method, and our own script averages over energy, so counts and shares are approximate.", "A shell's centre is the mean energy of the middle 80% of its filled states, over all its element's atoms, and its marks are the means around their 10% and 90% points. Its count includes its share of the bonds, so a formally empty shell has one too.", "Energies are from the Fermi level, and states are counted down to −17 eV. A shell may have gaps between its marks, so its centre is a mean and needn't be a level. Weight in a distant band can pull a mark far out, and the centre too.", "Densities of states are of both spins, and are converged to about 5%, except beside narrow peaks and in dips. Those at the Fermi level are averaged over about 0.1 eV, so beside a steep edge they take in its tail.", "The rest of the states lies in shells that aren't named, such as most elements' outer s, or in no orbital, as between the atoms. Most metals' empty p shells aren't projected on, so their neighbours' counts and shares take in part of that weight.", "The empty d shell of Ba is projected on for the shares, and not for the counts.", "The d shell of Ba is wide enough to take in part of the neighbours' states, so its weight at the Fermi level can be too high.", "These states are calculated without spin–orbit coupling, which would split Ba 5p and Sb 5p."], "values": {"filled_shells": {"Ba 5p": {"electrons_per_atom": 6.0, "centre_eV": -14.0, "lower_mark_eV": -14.1, "upper_mark_eV": -13.6}, "Sb 5s": {"electrons_per_atom": 1.8, "centre_eV": -9.44, "lower_mark_eV": -11.7, "upper_mark_eV": -5.5}, "Sb 5p": {"electrons_per_atom": 3.6, "centre_eV": -2.83, "lower_mark_eV": -6.8, "upper_mark_eV": -1.1}}, "states_at_the_fermi_level_per_eV_per_atom": 0.12, "mean_states_per_eV_per_atom_in_ranges_from_the_fermi_level": {"−1.5 to 0 eV": 0.35, "−0.3 to 0 eV": 0.1, "0 to 0.3 eV": 0.19, "0 to 1.5 eV": 0.51}, "shares_at_the_fermi_level_percent": {"Sb 5p": 73, "Ba 5d": 15, "Sb 5s": 7, "the rest": 5}, "states_at_the_fermi_level_per_eV_per_atom_of_its_element": {"Ba 5d": 0.073, "Sb 5s": 0.012, "Sb 5p": 0.12}}, "structure": {"cell": {"a": 10.832, "b": 8.56, "c": 6.502, "beta": 112.53}, "sites": [["Ba", "4i", 0.1637, 0, 0.323], ["Sb", "4i", 0.4877, 0, 0.7732], ["Sb", "8j", 0.138, 0.2217, 0.7984]], "relaxed_in": "r²SCAN+rVV10", "starting_structure": "a calculated one from the Materials Project"}, "ground_state": {"method": "r²SCAN+rVV10", "program": "our DFT code", "energy_above_hull_meV_per_atom": 0, "magnetic_order": "none"}, "notes_on_the_results": {"notes": ["Within 1.5 eV of the Fermi level the density of states, per eV and atom and averaged over about 0.1 eV, is highest (0.90) at −1.20 eV. It stays above half of that from −1.38 to −0.98 eV. Within 1.5 eV of the Fermi level it is lowest (0.10) at −0.10 eV."]}, "run_times": {"this_property": ["Our DFT code, r²SCAN+rVV10 single point with density of states, 2 runs (8 atoms, 6×6×6 k-mesh, 1,100-point k-mesh for the density of states): 46 to 47 s each on 16 vCPUs (Intel Xeon).", "Of these, the runs added for the analysis of the shells used 13 vCPU-minutes.", "Of these, the runs added for the analysis of the Fermi level used 12 vCPU-minutes."]}}